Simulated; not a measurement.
{"formula": "KMgAs", "space_group": "P4/nmm", "property": "infrared spectrum", "method": {"name": "r²SCAN+rVV10, from the harmonic vibrations at Γ and the Born charges, with the response to a field in r²SCAN", "program": "dft", "known_error": "In our tests of r²SCAN on 200 measured infrared and Raman lines of 41 crystals, half of the frequencies were within 1.6% and nine in ten within 7%, soft ones worst, but no intensity was compared with a measurement."}, "notes": ["By symmetry, the optical modes are 2A1g + B1g + 3Eg, seen in Raman spectra alone; and 2A2u + 2Eu, seen in infrared spectra alone.", "Only a few kinds of bond are examined in naming a mode's motion, so it may also stretch others.", "The lines are at their harmonic, transverse frequencies. Stability away from Γ wasn't calculated. Intensities are areas, averaged over directions and for a mole of the formula as it's written. A relative one has the largest as 100, and is null where symmetry forbids the line. Brackets give the direction of the field that is absorbed. Only the main shares of the kinetic energy are given.", "The remaining notes are on the crystal's structure and ground state.", "The gap in r²SCAN+rVV10 is typically 20 to 30% too narrow, by our tests."], "structure": {"origin_choice": 2, "cell": {"a": 4.531, "c": 7.699}, "sites": [["K", "2c", 0.25, 0.25, 0.3595], ["Mg", "2a", 0.75, 0.25, 0], ["As", "2c", 0.25, 0.25, 0.8081]], "relaxed_in": "r²SCAN+rVV10", "starting_structure": "a calculated one from the Materials Project"}, "values": {"infrared_active_lines": 4, "strongest_line_cm-1": 227, "its_intensity_km_per_mol": 483, "total_intensity_km_per_mol": 661, "highest_polar_longitudinal_frequency_cm-1": 309, "lines": [{"frequency_cm-1": 104, "symmetry": "Eg", "relative_intensity": null, "raman_active": true, "kinetic_energy": "K 84%, As 16%"}, {"frequency_cm-1": 106, "symmetry": "Eu (⊥ c)", "relative_intensity": 15, "raman_active": false, "kinetic_energy": "K 72%, As 22%"}, {"frequency_cm-1": 129, "symmetry": "A2u (∥ c)", "relative_intensity": 17, "raman_active": false, "kinetic_energy": "K 69%, As 31%"}, {"frequency_cm-1": 134, "symmetry": "A1g", "relative_intensity": null, "raman_active": true, "kinetic_energy": "K 95%"}, {"frequency_cm-1": 134, "symmetry": "Eg", "relative_intensity": null, "raman_active": true, "kinetic_energy": "As 80%"}, {"frequency_cm-1": 155, "symmetry": "A1g", "relative_intensity": null, "raman_active": true, "kinetic_energy": "As 95%"}, {"frequency_cm-1": 213, "symmetry": "B1g", "relative_intensity": null, "raman_active": true, "kinetic_energy": "Mg 100%", "motion": "stretches Mg–As"}, {"frequency_cm-1": 227, "symmetry": "Eu (⊥ c)", "relative_intensity": 100, "raman_active": false, "kinetic_energy": "Mg 76%, As 24%", "motion": "stretches Mg–As"}, {"frequency_cm-1": 280, "symmetry": "Eg", "relative_intensity": null, "raman_active": true, "kinetic_energy": "Mg 94%", "motion": "stretches Mg–As"}, {"frequency_cm-1": 303, "symmetry": "A2u (∥ c)", "relative_intensity": 5, "raman_active": false, "kinetic_energy": "Mg 82%, As 15%", "motion": "stretches Mg–As"}]}, "ground_state": {"method": "r²SCAN+rVV10", "program": "dft", "energy_above_hull_meV_per_atom": 0, "magnetic_order": "none"}, "notes_on_the_results": {"notes": ["The Born charges, as means over directions and each element's atoms, are 1.11 for K, 1.46 for Mg and −2.57 for As. A line's dipole needn't follow from the mean Born charges, since their principal values run from 0.58 to 1.90 for Mg and from −2.89 to −1.91 for As."]}, "run_times": {"this_property": ["r²SCAN+rVV10 finite-difference Γ-point phonons with their ground state (6 atoms, 100 k-points): 24 s on 4 vCPUs (AMD EPYC 9R45).", "r²SCAN DFPT permittivity and Born charges with their ground state (6 atoms, 100 k-points, further k-points of its own for the field's response): 43 s on 4 vCPUs (AMD EPYC).", "Together these used 4.5 vCPU-minutes."]}}